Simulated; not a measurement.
{"formula": "Sb2TeS2", "space_group": "R3m", "property": "quasiparticle band gap", "method": {"name": "G₀W₀ from r²SCAN, without phonons or spin–orbit coupling, but for the values that name the coupling", "program": "dft", "known_error": "In our tests on 16 semiconductors with heavy atoms, none an oxide, G₀W₀ from r²SCAN missed the measured band gap by 0.2 eV on average without spin–orbit coupling, and by 0.13 with it."}, "notes": ["For the gap with spin–orbit coupling, each band edge is moved as the coupling moves it in r²SCAN.", "The DFT code gives the quasiparticle levels, and our own scripts extrapolate them in plane waves and k-points and interpolate them onto a denser mesh of k-points.", "Coordinates of k are in the reciprocal axes of the conventional cell."], "caution": "Some of these results are doubtful; see the notes after them.", "values": {"band_gap_eV": 0.99, "gap_type": "indirect, but nearly direct", "valence_top_at": "near k = (0.28, 0, 0.94)", "conduction_bottom_at": "near k = (0, 0.05, 0.07)", "least_direct_gap_eV": 1.03, "least_direct_gap_at": "near k = (0, 0.05, 0.07)", "numerical_error_eV": 0.07, "quasiparticle_weight_at_valence_top": 0.75, "quasiparticle_weight_at_conduction_bottom": 0.77, "gap_between_the_same_states_in_r²SCAN_eV": 0.82, "gap_between_the_same_states_with_bare_exchange_eV": 4.4, "band_gap_with_spin_orbit_eV": 0.66, "least_direct_gap_with_spin_orbit_eV": 0.71}, "structure": {"cell": {"a": 4.026, "c": 28.719}, "sites": [["Sb", "3a", 0, 0, 0], ["Sb", "3a", 0, 0, 0.2121], ["Te", "3a", 0, 0, 0.3958], ["S", "3a", 0, 0, 0.6048], ["S", "3a", 0, 0, 0.8312]], "relaxed_in": "r²SCAN+rVV10", "starting_structure": "a calculated one from the Alexandria database"}, "ground_state": {"method": "r²SCAN+rVV10", "program": "dft", "energy_above_hull_meV_per_atom": 44, "band_gap_eV": 0.8, "band_gap_with_spin_orbit_eV": 0.49, "magnetic_order": "none"}, "notes_on_the_results": {"notes": ["G₀W₀ starts from r²SCAN without rVV10, whose gap on this structure is 0.81 eV.", "Other k-points, in another valley or along a flat band, lie so near an edge in energy that whether the gap is direct is too close to tell. Taken at face value, the valence band is 0.06 eV lower at Γ than at a point near k = (0.28, 0, 0.94).", "On 128 k-points, with the screening and the empty bands cut off at 100 eV, G₀W₀'s gap is an unconverged 0.91 eV. Extrapolating the mesh, from 64 and 128 points, changes that by +0.02 eV. Extrapolating the basis, by runs with harder PAW files and cutoffs of up to 400 eV on a coarser mesh, and by a remainder that is fitted to higher cutoffs in small cells, changes it by +0.06 eV. An edge lies between the mesh's points, where the correction is interpolated. The numerical error is about ±0.07 eV, mostly from the basis."]}, "run_times": {"this_property": ["G₀W₀@r²SCAN quasiparticle energies with their ground state, 4 runs (5 atoms): from 5 s (4 k-points, 334 bands, 100 eV screening cutoff) to 25 s (4 k-points, 1,314 bands, 260 eV screening cutoff) on 4 vCPUs (Intel Xeon), summing to 65 s.", "G₀W₀@r²SCAN quasiparticle energies with their ground state, 2 runs (5 atoms): 23 s (128 k-points, 334 bands, 100 eV screening cutoff) and 36 s (4 k-points, 2,476 bands, 400 eV screening cutoff) on 16 vCPUs (AMD EPYC).", "r²SCAN+rVV10 single point with band energies, 2 runs (5 atoms, 200 k-points): 8 s (bands at 16 k-points) and 13 s (bands at 5 k-points) on 4 vCPUs (Intel Xeon).", "r²SCAN single point, 2 runs (5 atoms): 8 s (100 k-points) and 9 s (392 k-points) on 4 vCPUs (Intel Xeon).", "r²SCAN single point with band energies, 6 runs (5 atoms, 200 k-points): from 7 s (bands at 60 k-points) to 16 s (bands at 104 k-points) on 4 vCPUs, summing to 70 s.", "r²SCAN+SOC single point with band energies (5 atoms, 121 k-points, with a search for the band edges over many further k-points): 61 s on 4 vCPUs (AMD EPYC 7R43).", "r²SCAN single point with band energies (5 atoms, 200 k-points, bands at 5 k-points): 9 s on 4 vCPUs (Intel Xeon Platinum 8375C).", "Together these used 32 vCPU-minutes."]}}